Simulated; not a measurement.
{"formula": "Pt9Cu3B5", "space_group": "P-62m", "property": "Seebeck coefficient against doping and temperature", "of": {"carriers": "holes"}, "method": {"name": "Boltzmann equation at a constant relaxation time, on r²SCAN's bands with spin–orbit coupling", "program": "The DFT code and BoltzTraP2 26.3.1", "known_error": "In our tests on six undoped semimetals at 300 K, it had the wrong sign in four, and missed the measured coefficients by 9 to 177 μV/K. In later tests with the DFT code on ScAs and WSi₂, whose bands overlap by over 1 eV, it had the right signs, and missed their small coefficients by up to 7 μV/K. Our only test on a doped crystal whose bands overlap by over 0.1 eV in r²SCAN was Cu₃SbSe₄, which is really a semiconductor, and there it missed measured coefficients by up to 340 μV/K."}, "notes": ["Each mass is that of one parabolic band with as many holes and the same conductivity or Seebeck coefficient. Those are of the holes alone, and count the undoped crystal's own among them. The Seebeck mass is null where no such band was found.", "The values without an axis are for grains of all orientations side by side.", "While one sign of carrier conducts, the coefficient depends on how the relaxation time changes with energy, and not on its length. The second set of values has scattering in proportion to the density of states, which in doped crystals missed measurements by more, nearly always falling short, and sometimes had the wrong sign. Among undoped semimetals it had the measured sign in CoSi, NbP, NbAs, TaAs and ScAs, but on r²SCAN's bands not in Fe₂VAl.", "Doping only moves the Fermi level in the static crystal's bands, which is crude at 10²¹ per cm³. Phonon drag and polarons are left out, and whether the crystal can be so doped or so heated isn't calculated."], "caution": "Some of these results are doubtful; see the notes after them.", "values": {"net_doping_per_cm3": [1e+18, 1e+19, 1e+20, 1e+21], "seebeck_coefficient_microvolt_per_K": {"300 K": [-12, -12, -11, -10], "600 K": [-21, -21, -21, -19], "900 K": [-26, -26, -26, -25]}, "seebeck_coefficient_with_scattering_by_density_of_states_microvolt_per_K": {"300 K": [-16, -16, -16, -22], "600 K": [-26, -26, -27, -32], "900 K": [-32, -32, -33, -38]}, "seebeck_coefficient_by_axis_microvolt_per_K": {"a": {"300 K": [-11, -11, -10, -8], "600 K": [-22, -22, -22, -18], "900 K": [-31, -31, -30, -26]}, "c": {"300 K": [-12, -12, -12, -11], "600 K": [-20, -20, -20, -19], "900 K": [-24, -24, -24, -24]}}, "conductivity_over_relaxation_time_1e18_per_ohm_m_s": {"300 K": [170, 170, 170, 160], "600 K": [180, 180, 170, 160], "900 K": [180, 180, 180, 170]}, "conductivity_over_relaxation_time_by_axis_1e18_per_ohm_m_s": {"a": {"300 K": [66, 66, 65, 61], "600 K": [68, 68, 67, 63], "900 K": [70, 70, 70, 65]}, "c": {"300 K": [390, 390, 380, 360], "600 K": [390, 390, 390, 360], "900 K": [400, 400, 390, 370]}}, "undoped_seebeck_coefficient_microvolt_per_K": {"300 K": -12, "600 K": -21, "900 K": -26}, "undoped_seebeck_coefficient_with_scattering_by_density_of_states_microvolt_per_K": {"300 K": -16, "600 K": -26, "900 K": -32}, "undoped_seebeck_coefficient_by_axis_microvolt_per_K": {"a": {"300 K": -11, "600 K": -22, "900 K": -31}, "c": {"300 K": -12, "600 K": -20, "900 K": -24}}, "undoped_conductivity_over_relaxation_time_1e18_per_ohm_m_s": {"300 K": 170, "600 K": 180, "900 K": 180}, "undoped_conductivity_over_relaxation_time_by_axis_1e18_per_ohm_m_s": {"a": {"300 K": 66, "600 K": 68, "900 K": 70}, "c": {"300 K": 390, "600 K": 390, "900 K": 400}}, "undoped_carriers_of_each_sign_per_cm3": {"300 K": 4.1e+21, "600 K": 4.2e+21, "900 K": 4.3e+21}, "fermi_level_below_the_valence_band_top_eV": {"300 K": [1.21, 1.21, 1.21, 1.26], "600 K": [1.21, 1.21, 1.21, 1.26], "900 K": [1.2, 1.2, 1.21, 1.25]}, "conductivity_mass_in_electron_masses": {"300 K": [1.2, 1.2, 1.2, 1.3], "600 K": [1.2, 1.2, 1.2, 1.3], "900 K": [1.2, 1.2, 1.2, 1.3]}, "seebeck_mass_in_electron_masses": {"300 K": [null, null, null, null], "600 K": [null, null, null, null], "900 K": [0.18, 0.18, 0.17, 0.16]}, "overlap_of_these_bands_eV": 2.02}, "structure": {"cell": {"a": 9.046, "c": 2.95}, "sites": [["Pt", "3f", 0.1769, 0, 0], ["Pt", "6k", 0.1955, 0.7338, 0.5], ["Cu", "3f", 0.4574, 0, 0], ["B", "2c", "1/3", "2/3", 0], ["B", "3g", 0.811, 0, 0.5]], "relaxed_in": "r²SCAN", "starting_structure": "a calculated one from the Materials Project"}, "ground_state": {"method": "r²SCAN", "program": "dft", "energy_above_hull_meV_per_atom": 10, "magnetic_order": "none"}, "notes_on_the_results": {"notes": ["The undoped crystal's own electrons and holes change the coefficient by 10 μV/K or more up to 10²¹ per cm³ at 300 K, up to 10²¹ at 600 K and up to 10²¹ at 900 K, and the second set's often at heavier doping and lower temperature too. Those values, of which some even have their sign reversed, hang on the overlap, and on giving electrons and holes the same relaxation time. r²SCAN can close a real gap. HSE06 gives these bands no gap.", "The bands have an overlap of 2.02 eV, against an overlap of 2.24 eV without spin–orbit coupling. A narrow gap or an overlap can change much with the method, and these results with it.", "Within 0.3 eV of their top, the valence bands have maxima at a point near k = (0, 0, 0.27) (2 valleys, in one spin–orbit branch) and at a point near k = (0, 0, 0.29) (2 valleys, in one spin–orbit branch, 0.12 eV lower). Here k is in the reciprocal axes of the conventional cell. Valleys with a barrier of under 15 meV between them count as one. Where the coupling parts the spins, a valley that is named for a point may lie beside it.", "BoltzTraP2 interpolated the bands from 632 k-points that symmetry leaves distinct, and misses further points in and around the overlap by about 3 meV.", "If the real crystal has a gap, even HSE06 may leave it too narrow or closed, since the structure was relaxed without one, which can move the bonds that set it.", "The undoped values hang on the overlap, and the coefficient above all on the assumption that electrons and holes have the same relaxation time.", "No doping that was calculated gives the coefficient the carriers' own sign, so they have no power factor."]}, "run_times": {"this_property": ["r²SCAN+SOC single point with band energies, 6 runs (17 atoms, 350 k-points): from 49 s (bands at 28 k-points) to 1.8 min (bands at 126 k-points) on 16 vCPUs (AMD EPYC), summing to 9.1 min.", "BoltzTraP2, band interpolation and Boltzmann transport (17 atoms, 54 bands, 632 irreducible k-points): 38 s on 4 vCPUs (AMD EPYC).", "BoltzTraP2, band interpolation and search for valleys (17 atoms, 54 bands, 632 irreducible k-points): 14 s on 4 vCPUs (AMD EPYC).", "Together these used 2.5 vCPU-hours."]}}